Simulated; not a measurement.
{"formula": "CsKCeS3", "space_group": "C2/c", "property": "spin–orbit splittings at the band edges", "method": {"name": "r²SCAN with spin–orbit coupling", "program": "dft", "known_error": "In our tests on 11 semiconductors with no atom heavier than tellurium, r²SCAN's split-off energies were typically 5% under the measured ones (in Carrier and Wei, arXiv:cond-mat/0403409), while its gaps are usually too narrow, and its spin splittings have had only one test against measurement (Sakano et al., arXiv:1205.3005)."}, "notes": ["The bands, and so the gap, were made self-consistent with spin–orbit coupling, with no atom moved.", "The crystal has an inversion, which with time reversal keeps every level twofold, so no band's spins are split.", "Coordinates of k are in the reciprocal axes of the conventional cell.", "The remaining notes are on the crystal's structure and ground state.", "r²SCAN leaves the 4f electron of trivalent Ce at the Fermi level, which can make an insulator a metal. A partly filled 4f shell has several states in r²SCAN, and a calculation can end in one that is up to 0.1 eV per atom above the lowest.", "The gap in r²SCAN+rVV10 is typically 20 to 30% too narrow, by our tests."], "caution": "The crystal's structure or ground state is in some doubt; see the notes after the results.", "structure": {"cell": {"a": 7.487, "b": 15.294, "c": 7.331, "beta": 103.59}, "sites": [["Cs", "4e", 0, 0.2464, 0.25], ["K", "4e", 0, 0.9209, 0.25], ["Ce", "4e", 0, 0.5567, 0.25], ["S", "4e", 0, 0.7221, 0.25], ["S", "8f", 0.2182, 0.4524, 0.5008]], "relaxed_in": "r²SCAN+rVV10", "starting_structure": "a calculated one from the Alexandria database"}, "values": {"r²SCAN_gap_without_the_coupling_eV": 1.3, "r²SCAN_gap_with_the_coupling_eV": 1.19, "valence_top_at": "near k = (0, 0.5, 0)", "conduction_bottom_at": "near k = (0.25, 0.08, 0.25)", "valence_spin_splitting_meV": 0, "valence_spin_splitting_coefficient_α_eV_Å": 0, "conduction_spin_splitting_meV": 0, "conduction_spin_splitting_coefficient_α_eV_Å": 0}, "ground_state": {"method": "r²SCAN+rVV10", "program": "dft", "energy_above_hull_meV_per_atom": 94, "magnetic_order": "none"}, "notes_on_the_results": {"notes": ["Without the coupling, neither edge is a threefold level that lies clear of the other bands, so no split-off energy is given.", "The remaining notes are on the crystal's structure and ground state.", "Its Ce comes out tetravalent, with no moment, which is doubtful in a compound without N, O, F or Cl: in our tests Ce was trivalent in all 30 such compounds that had a gap and a measured structure, though most of their formulas ask for that. So the real crystal, if it exists, may have moments on Ce, and then a narrower gap or none, whatever the method's usual error."]}, "run_times": {"this_property": ["r²SCAN single point, 2 runs (12 atoms): 13 s (24 k-points) and 14 s (96 k-points) on 4 vCPUs.", "r²SCAN single point with band energies, 2 runs (12 atoms, 24 k-points): 11 s (bands at 43 k-points) and 16 s (bands at 81 k-points) on 16 vCPUs (Intel Xeon).", "r²SCAN single point with band energies (12 atoms, 24 k-points, bands at 16 k-points): 19 s on 4 vCPUs (Intel Xeon).", "r²SCAN+SOC single point with band energies (12 atoms, 24 k-points, with a search for the band edges over many further k-points): 20 s on 16 vCPUs (Intel Xeon).", "Together these used 16 vCPU-minutes."]}}